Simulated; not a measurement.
{"formula": "SrMgRh4", "space_group": "F-43m", "property": "orbital make-up of the electronic states", "method": {"name": "r²SCAN, with Löwdin's projections of the states", "program": "our DFT code", "known_error": "In our tests on 61 crystals, our DFT code and VASP agreed within 0.05 eV on a centre and 1 point on a share nine times in ten, but another choice of orbitals often changes a share by 10 to 60% of itself, and typically moves a centre by 0.1 eV, or by 0.3 for an early metal's d and 0.7 for a metal's p."}, "notes": ["Our DFT code projects the states on free atoms' orbitals, made orthogonal by Löwdin's method, and our own script averages over energy, so counts and shares are approximate.", "A shell's centre is the mean energy of the middle 80% of its filled states, over all its element's atoms, and its marks are the means around their 10% and 90% points. Its count includes its share of the bonds, so a formally empty shell has one too.", "Energies are from the Fermi level, and states are counted down to −12 eV. A shell may have gaps between its marks, so its centre is a mean and needn't be a level. Weight in a distant band can pull a mark far out, and the centre too.", "Densities of states are of both spins, and are converged to about 5%, except beside narrow peaks and in dips. Those at the Fermi level are averaged over about 0.1 eV, so beside a steep edge they take in its tail.", "The rest of the states lies in shells that aren't named, such as most elements' outer s, or in no orbital, as between the atoms. Most metals' empty p shells aren't projected on, so their neighbours' counts and shares take in part of that weight.", "The empty d shell of Sr is projected on for the shares, and not for the counts.", "The d shell of Sr is wide enough to take in part of the neighbours' states, so its weight at the Fermi level can be too high."], "structure": {"cell": {"a": 7.484}, "sites": [["Sr", "4a", 0, 0, 0], ["Mg", "4c", 0.25, 0.25, 0.25], ["Rh", "16e", 0.6244, 0.6244, 0.6244]], "relaxed_in": "r²SCAN", "starting_structure": "a calculated one from the Alexandria database"}, "values": {"filled_shells": {"Rh 4d": {"electrons_per_atom": 8.4, "centre_eV": -2.16, "lower_mark_eV": -4.1, "upper_mark_eV": -0.4}}, "states_at_the_fermi_level_per_eV_per_atom": 1.11, "mean_states_per_eV_per_atom_in_ranges_from_the_fermi_level": {"−1.5 to 0 eV": 1.52, "−0.3 to 0 eV": 1.1, "0 to 0.3 eV": 0.7, "0 to 1.5 eV": 0.58}, "shares_at_the_fermi_level_percent": {"Rh 4d": 91, "Sr 4d": 3, "the rest": 7}, "states_at_the_fermi_level_per_eV_per_atom_of_its_element": {"Sr 4d": 0.18, "Rh 4d": 1.5}}, "ground_state": {"method": "r²SCAN", "program": "our DFT code", "energy_above_hull_meV_per_atom": 94, "magnetic_order": "none"}, "notes_on_the_results": {"notes": ["Within 1.5 eV of the Fermi level the density of states, per eV and atom and averaged over about 0.1 eV, is highest (2.61) at −0.50 eV. It stays above half of that from −1.23 to −0.33 eV. Within 1.5 eV of the Fermi level it is lowest (0.35) at the upper end of that range."]}, "run_times": {"this_property": ["Our DFT code, r²SCAN single point with density of states, 2 runs (6 atoms, 8×8×8 k-mesh, 15×15×15 k-mesh for the density of states): 26 s each on 4 vCPUs (Intel Xeon).", "Of these, the runs added for the analysis of the shells (methods run: r²SCAN) used 1.7 vCPU-minutes.", "Of these, the runs added for the analysis of the Fermi level (methods run: r²SCAN) used 1.7 vCPU-minutes.", "A calculation may also rest on runs that weren't added for it."]}}